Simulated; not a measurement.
{"formula": "KTmMnTe3", "space_group": "Cmcm", "property": "magnetic ground state among collinear orders", "method": {"name": "r²SCAN+rVV10", "program": "our DFT code", "known_error": "On insulators without a U in our tests, it told rightly whether a magnet has a net moment or is an antiferromagnet in 124 of 135, missed measured ordered moments by 0.4 μB on average, and gave an order to 9 of 22 that really have none. Its competing phases and elements may have used any of our builds. Put on one zero, their energies agreed within 0.13 meV per atom in nine of ten, but about one magnetic run in fifty ended in another state."}, "notes": ["The moments are spins alone, and a site's is that within a sphere whose radius is about 0.4 of its atom's shortest bond.", "The values with spin–orbit coupling rest on a further run, with no atom moved and the spins started along c. All the others leave it out. That run, and the one without it on the same k-points, are VASP's in r²SCAN, since our DFT code can't add it with our PAW files that hold 4f electrons in the core. VASP's hold them there too.", "Tm is calculated as trivalent, with its 4f electrons held in the core, so their moment and levels are left out. Its PAW file is pslibrary's, regenerated with an added f projector that was set by agreement with VASP.", "Tm's empty 4f level may really lie below the conduction band, and narrow the gap.", "Without a U, the gap in r²SCAN+rVV10 of a compound with moments on an open d shell can be several times too narrow.", "With spin–orbit coupling a gap in r²SCAN+rVV10 is usually too narrow, so it needn't be nearer the real one than the gap without.", "The ground state's values with spin–orbit coupling are our DFT code's without it, plus the changes that VASP finds in r²SCAN, since our DFT code can't add it with our PAW files that hold 4f electrons in the core."], "caution": "Some of these results are doubtful; see the notes after them.", "values": {"magnetic_order_without_4f_moments": "antiferromagnetic", "kind_of_order_is_decided_in_this_method": true, "net_moment_without_4f_moments_μB_per_formula_unit": 0.0, "site_moments_without_4f_moments_μB": {"Mn": [4.23, -4.23]}, "with_spin_orbit": {"sizes_of_spin_moments_without_4f_moments_μB": {"Mn": 4.22}}, "without_it_on_the_same_k_points": {"sizes_of_spin_moments_without_4f_moments_μB": {"Mn": 4.23}}, "list_of_orders": [{"order": "the ground state's order (spins opposed in all of the Mn–Mn pairs at 4.38 Å, none at 5.87 Å and half at 8.01 Å)", "energy_meV_per_magnetic_atom": -70}, {"order": "spins opposed in all of the Mn–Mn pairs at 4.38 Å, half at 5.87 Å and half at 8.01 Å", "energy_meV_per_magnetic_atom": -57}, {"order": "spins opposed in none of the Mn–Mn pairs at 4.38 Å, all at 5.87 Å and none at 8.01 Å", "energy_meV_per_magnetic_atom": -46}, {"order": "spins opposed in none of the Mn–Mn pairs at 4.38 Å, all at 5.87 Å and all at 8.01 Å", "energy_meV_per_magnetic_atom": -45}, {"order": "parallel spins", "energy_meV_per_magnetic_atom": 0}]}, "structure": {"cell": {"a": 4.352, "b": 15.429, "c": 11.503}, "sites": [["K", "4c", 0, 0.2497, 0.25], ["Tm", "4a", 0, 0, 0], ["Mn", "4c", 0, 0.5365, 0.25], ["Te", "4c", 0, 0.9295, 0.25], ["Te", "8f", 0, 0.368, 0.5556]], "relaxed_in": "r²SCAN+rVV10", "starting_structure": "a calculated one from the Open Quantum Materials Database"}, "ground_state": {"method": "r²SCAN+rVV10", "program": "our DFT code", "energy_above_hull_meV_per_atom": 1}, "notes_on_the_results": {"notes": ["By their coarse meshes of k-points, the list's energies can be several meV off.", "Spins are opposed in all of the Mn–Mn pairs at 4.35 Å and in none at 5.86 Å. The spins form alternating (110) layers, 4.2 Å apart.", "This is the lowest state found from nine collinear starts. The list's distances and energies, per Mn, are from rougher runs with fewer k-points, on the structure relaxed from parallel spins. With the two compared states relaxed and with the full k-points, this state lies 72 meV per Mn below parallel spins. The list leaves out further states, from −45 up.", "The ground state's band edges weren't searched for again with spin–orbit coupling, so its gap with that may be too wide."]}}